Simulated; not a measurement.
{"material": "NiAl(110) on RuSi(110) (caesium chloride structure)", "family": "metal films on silicides and a germanide", "design": {"metal": "NiAl(110)", "substrate": "RuSi(110)"}, "interface": "NiAl(110) on RuSi(110) (caesium chloride structure)", "metal_structure": "caesium chloride", "model": "A clean film on a clean face, at 0 K. It is strained to a common cell with at least six of its atoms to a layer, and never to a smaller one or a multiple of that, even where the two lattices match, so it usually meets the face at many different sites. The work of adhesion is the work to part them, or twice the metal's surface energy if that is less. The contact angle follows from it by the Young–Dupré equation.", "method": "r²SCAN+rVV10 with PAW at 450 eV, in the DFT code. The learned potential PET-MAD searched for the face's reconstruction and the film's placing, and DFT relaxed the lowest that it found, with the ceramic's lower half held and the film's outer layers rigid. There is no dipole correction. Each material's crystal and surface energy, and an insulator's band edges, were calculated once beforehand, and aren't among this design's timed runs.", "check_against_measurements": {"summary": "No measurement of wetting was found for these crystals, so the values are unchecked. On insulating oxides and halides, the same method's changes were 0.73 J/m² off, against 0.84 for predicting none.", "properties": {}}, "warnings": ["The film is perfectly ordered, and none of its elements is let gather at a face. Its contact angle is only formal."], "work_of_adhesion_J_per_m2": 3.49, "work_to_part_J_per_m2": 3.49, "work_to_part_before_sides_relax_J_per_m2": 3.83, "work_to_part_by_PET_MAD_J_per_m2": 3.07, "given_back_as_sides_relax_J_per_m2": {"film": 0.23, "ceramic": 0.11}, "contact_angle_degrees": 42, "metal_surface_energy_J_per_m2": 2.0, "ceramic_surface_energy_mean_of_both_faces_J_per_m2": 2.08, "first_layer_above_highest_ceramic_atom_angstrom": 1.94, "first_layer_to_nearest_ceramic_atom": {"Al–Si": {"least_angstrom": 2.58, "mean_angstrom": 2.71, "film_atoms": 3, "film_atoms_near_the_least": 2, "near_means_within_angstrom": 0.35}, "Al–Ru": {"least_angstrom": 2.62, "mean_angstrom": 2.62, "film_atoms": 3, "film_atoms_near_the_least": 3, "near_means_within_angstrom": 0.35}, "Ni–Si": {"least_angstrom": 2.42, "mean_angstrom": 2.42, "film_atoms": 3, "film_atoms_near_the_least": 3, "near_means_within_angstrom": 0.35}, "Ni–Ru": {"least_angstrom": 2.61, "mean_angstrom": 2.69, "film_atoms": 3, "film_atoms_near_the_least": 3, "near_means_within_angstrom": 0.35}}, "in_the_top_angstrom_of_a_cell_of_the_bare_face": "1 Si and 1 Ru", "area_angstrom2": 35.9, "film_principal_strains": [0.0178, 0.0178], "angle_as_laid_between_film_shortest_in_plane_bond_and_face_shortest_repeat_degrees": 15.8, "k_mesh": [5, 4, 1], "crystals": ["RuSi is indexed in Pm-3m, with a = 2.908 Å, as DFT relaxed it. It started from the Materials Project's entry mp-381, which PET-MAD relaxed first.", "NiAl is indexed in Pm-3m, with a = 2.857 Å, as DFT relaxed it. It started from the Crystallography Open Database's entry 9008802, which PET-MAD relaxed first."], "structure_relaxed_by_PET_MAD": {"cell_angstrom": [[-4.113, 2.908, 0.0], [-4.113, -5.816, 0.0], [0.0, 0.0, 25.379]], "elements": ["Si", "Si", "Si", "Ru", "Ru", "Ru", "Si", "Si", "Si", "Ru", "Ru", "Ru", "Si", "Si", "Si", "Ru", "Ru", "Ru", "Si", "Si", "Si", "Ru", "Ru", "Ru", "Al", "Al", "Al", "Ni", "Ni", "Ni", "Al", "Al", "Al", "Ni", "Ni", "Ni", "Al", "Al", "Al", "Ni", "Ni", "Ni", "Al", "Al", "Al", "Ni", "Ni", "Ni"], "positions_angstrom": [[-6.166, -1.45, 5.5], [-6.166, -4.359, 5.5], [-2.054, -1.45, 5.5], [-4.112, -2.909, 5.63], [-4.112, 2.907, 5.63], [-4.112, -0.001, 5.63], [-4.113, -1.454, 7.602], [-4.113, -4.362, 7.602], [-4.113, 1.454, 7.602], [-6.169, -2.908, 7.602], [-2.056, -0.0, 7.602], [-2.056, -2.908, 7.602], [-6.167, -1.43, 9.667], [-2.056, 1.455, 9.658], [-2.061, -1.474, 9.668], [-4.102, -2.893, 9.662], [-0.0, 0.004, 9.602], [-4.125, -0.006, 9.664], [-4.116, -1.448, 11.933], [-4.146, -4.398, 11.65], [-4.078, 1.493, 11.652], [-6.206, -2.902, 11.636], [-2.016, -0.004, 11.639], [-6.176, 0.001, 11.769], [-4.819, 0.489, 13.932], [-3.428, -3.38, 13.932], [-2.064, 1.456, 13.791], [0.001, 0.007, 13.675], [-2.799, -1.049, 13.906], [-5.45, -1.846, 13.902], [-1.362, -0.473, 15.835], [-4.123, -1.45, 15.893], [-6.878, -2.428, 15.835], [-3.405, 0.988, 15.831], [-2.064, -2.902, 15.905], [-4.835, -3.89, 15.832], [-4.806, 0.488, 17.859], [-3.435, -3.39, 17.859], [-2.064, 1.457, 17.859], [-0.008, 0.003, 17.859], [-2.75, -0.966, 17.859], [-5.492, -1.936, 17.859], [-1.379, -0.481, 19.879], [-4.121, -1.451, 19.879], [-6.863, -2.42, 19.879], [-3.435, 0.973, 19.879], [-2.064, -2.905, 19.879], [-4.806, -3.874, 19.879]]}, "structure_relaxed_by_DFT": {"cell_angstrom": [[-4.113, 2.908, 0.0], [-4.113, -5.816, 0.0], [0.0, 0.0, 25.379]], "elements": ["Si", "Si", "Si", "Ru", "Ru", "Ru", "Si", "Si", "Si", "Ru", "Ru", "Ru", "Si", "Si", "Si", "Ru", "Ru", "Ru", "Si", "Si", "Si", "Ru", "Ru", "Ru", "Al", "Al", "Al", "Ni", "Ni", "Ni", "Al", "Al", "Al", "Ni", "Ni", "Ni", "Al", "Al", "Al", "Ni", "Ni", "Ni", "Al", "Al", "Al", "Ni", "Ni", "Ni"], "positions_angstrom": [[-6.166, -1.45, 5.5], [-6.166, -4.359, 5.5], [-2.054, -1.45, 5.5], [-4.112, -2.909, 5.63], [-4.112, 2.907, 5.63], [-4.112, -0.001, 5.63], [-4.113, -1.454, 7.602], [-4.113, -4.362, 7.602], [-4.113, 1.454, 7.602], [-6.169, -2.908, 7.602], [-2.056, 0.0, 7.602], [-2.056, -2.908, 7.602], [-6.167, -1.432, 9.65], [-2.057, 1.455, 9.633], [-2.06, -1.474, 9.65], [-4.106, -2.892, 9.657], [-0.0, 0.001, 9.598], [-4.12, -0.014, 9.658], [-4.115, -1.451, 11.899], [-4.14, -4.386, 11.65], [-4.087, 1.479, 11.65], [-6.204, -2.912, 11.616], [-2.022, 0.006, 11.616], [-6.172, 0.001, 11.732], [-4.814, 0.476, 13.919], [-3.422, -3.376, 13.919], [-2.059, 1.456, 13.797], [-0.0, 0.004, 13.61], [-2.785, -1.045, 13.883], [-5.45, -1.856, 13.883], [-1.356, -0.467, 15.799], [-4.118, -1.45, 15.859], [-6.88, -2.433, 15.799], [-3.409, 0.988, 15.817], [-2.062, -2.904, 15.866], [-4.826, -3.887, 15.818], [-4.804, 0.489, 17.816], [-3.433, -3.388, 17.816], [-2.062, 1.459, 17.816], [-0.006, 0.005, 17.816], [-2.748, -0.965, 17.816], [-5.489, -1.934, 17.816], [-1.377, -0.48, 19.836], [-4.118, -1.449, 19.836], [-6.86, -2.419, 19.836], [-3.433, 0.974, 19.836], [-2.062, -2.904, 19.836], [-4.804, -3.873, 19.836]]}, "run_times": ["search of a film's placings with PET-MAD (48 atoms): 36 s on 16 vCPUs (AMD EPYC).", "r²SCAN+rVV10 relaxation of a slab, 5 runs (24 to 48 atoms): 44 to 63 s each on 16 vCPUs (AMD EPYC)."]}